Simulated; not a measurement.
{"formula": "PbRhH2F8", "space_group": "C2/m", "property": "orbital make-up of the electronic states", "method": {"name": "r²SCAN+rVV10, with Löwdin's projections of the states", "program": "our DFT code", "known_error": "In our tests on 61 crystals, our DFT code and VASP agreed within 0.05 eV on a centre and 1 point on a share nine times in ten, but another choice of orbitals often changes a share by 10 to 60% of itself, and typically moves a centre by 0.1 eV, or by 0.3 for an early metal's d and 0.7 for a metal's p."}, "notes": ["Our DFT code projects the states on free atoms' orbitals, made orthogonal by Löwdin's method, and our own script averages over energy, so counts and shares are approximate.", "A shell's centre is the mean energy of the middle 80% of its filled states, over all its element's atoms, and its marks are the means around their 10% and 90% points. Its count includes its share of the bonds, so a formally empty shell has one too.", "What a shell has below the lowest energy that is counted, as in the 2s bands of N, O and F, is left out, so its count can be short.", "Energies are from the valence-band top, and states are counted down to −12 eV, or −17 for Pb 6s. A shell may have gaps between its marks, so its centre is a mean and needn't be a level. Weight in a distant band can pull a mark far out, and the centre too.", "The shares of the highest filled and the lowest empty state are means over any states that are degenerate with them. Those within 0.3 eV can differ, since a flatter band nearby can outweigh that state.", "The rest of the states lies in shells that aren't named, such as most elements' outer s, or in no orbital, as between the atoms. Most metals' empty p shells aren't projected on, so their neighbours' counts and shares take in part of that weight.", "These states are calculated without spin–orbit coupling, which would split Pb 6p.", "The remaining notes are on the crystal's structure and ground state.", "Without a U, the gap in r²SCAN+rVV10 of a compound with moments on an open d shell can be several times too narrow.", "The magnetic orders were compared without spin–orbit coupling, which is strong on Rh, and can change which is lowest.", "r²SCAN+rVV10 can choose the wrong magnetic order, or give one to a crystal that really has none."], "structure": {"cell": {"a": 8.268, "b": 5.32, "c": 7.03, "beta": 101.61}, "sites": [["Pb", "2a", 0, 0, 0], ["Rh", "2c", 0, 0, 0.5], ["H", "4i", 0.2909, 0, 0.768], ["F", "4i", 0.2343, 0, 0.5607], ["F", "4i", 0.3085, 0, 0.912], ["F", "8j", -0.0062, 0.2432, 0.296]], "relaxed_in": "r²SCAN+rVV10", "starting_structure": "a calculated one from the Alexandria database"}, "values": {"filled_shells": {"Pb 6s": {"electrons_per_atom": 1.9, "centre_eV": -5.9, "lower_mark_eV": -8.0, "upper_mark_eV": -1.9}, "Pb 6p": {"electrons_per_atom": 0.6, "centre_eV": -4.74, "lower_mark_eV": -6.5, "upper_mark_eV": -2.0}, "Rh 4d": {"electrons_per_atom": 6.6, "centre_eV": -3.52, "lower_mark_eV": -6.6, "upper_mark_eV": -0.4}, "H 1s": {"electrons_per_atom": 0.3, "centre_eV": -7.96, "lower_mark_eV": -8.2, "upper_mark_eV": -6.4}, "F 2p": {"electrons_per_atom": 5.5, "centre_eV": -4.18, "lower_mark_eV": -6.9, "upper_mark_eV": -2.5}}, "shares_within_0.3_eV_of_the_valence_band_top_percent": {"Rh 4d": 53, "F 2p": 41, "Pb 6s": 4, "Pb 6p": 1, "the rest": 1}, "shares_within_0.3_eV_of_the_conduction_band_bottom_percent": {"Rh 4d": 67, "F 2p": 31, "the rest": 1}, "shares_of_the_highest_filled_state_percent": {"Rh 4d": 50, "F 2p": 44, "Pb 6s": 5, "the rest": 1}, "shares_of_the_lowest_empty_state_percent": {"Rh 4d": 69, "F 2p": 29, "the rest": 2}}, "ground_state": {"method": "r²SCAN+rVV10", "program": "our DFT code", "energy_above_hull_meV_per_atom": 67, "magnetic_order": "antiferromagnetic"}, "run_times": {"this_property": ["Our DFT code, r²SCAN+rVV10 single point with density of states (24 atoms, 120 k-points, 672-point k-mesh for the density of states, spin-polarised): 5.2 min on 16 vCPUs (Intel Xeon)."]}}